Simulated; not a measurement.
{"formula": "Sr2Cu3Zn2", "space_group": "C2/m", "property": "orbital make-up of the electronic states", "method": {"name": "r²SCAN, with Löwdin's projections of the states", "program": "our DFT code", "known_error": "In our tests on 61 crystals, our DFT code and VASP agreed within 0.05 eV on a centre and 1 point on a share nine times in ten, but another choice of orbitals often changes a share by 10 to 60% of itself, and typically moves a centre by 0.1 eV, or by 0.3 for an early metal's d and 0.7 for a metal's p."}, "notes": ["Our DFT code projects the states on free atoms' orbitals, made orthogonal by Löwdin's method, and our own script averages over energy, so counts and shares are approximate.", "A shell's centre is the mean energy of the middle 80% of its filled states, over all its element's atoms, and its marks are the means around their 10% and 90% points. Its count includes its share of the bonds, so a formally empty shell has one too.", "In our tests against measurement (in arXiv:1505.05245 and arXiv:2007.11150), r²SCAN put the d states of Zn and Cd 1.6 to 3.2 eV too high.", "Energies are from the Fermi level, and states are counted down to −12 eV, or −17 for Zn 3d. A shell may have gaps between its marks, so its centre is a mean and needn't be a level. Weight in a distant band can pull a mark far out, and the centre too.", "Densities of states are of both spins, and are converged to about 5%, except beside narrow peaks and in dips. Those at the Fermi level are averaged over about 0.1 eV, so beside a steep edge they take in its tail.", "The empty d shell of Sr is projected on for the shares, and not for the counts.", "The d shell of Sr is wide enough to take in part of the neighbours' states, so its weight at the Fermi level can be too high."], "caution": "Some of these results are doubtful; see the notes after them.", "structure": {"cell": {"a": 11.288, "b": 4.043, "c": 7.311, "beta": 119.37}, "sites": [["Sr", "4i", 0.367, 0, 0.2484], ["Cu", "2a", 0, 0, 0], ["Cu", "4i", 0.1672, 0, 0.4218], ["Zn", "4i", 0.3729, 0, 0.7977]], "relaxed_in": "r²SCAN", "starting_structure": "a calculated one from the Alexandria database"}, "values": {"filled_shells": {"Cu 3d": {"electrons_per_atom": 9.8, "centre_eV": -3.0, "lower_mark_eV": -3.7, "upper_mark_eV": -2.3}, "Zn 3d": {"electrons_per_atom": 10.0, "centre_eV": -7.5, "lower_mark_eV": -7.7, "upper_mark_eV": -7.3}}, "states_at_the_fermi_level_per_eV_per_atom": 0.5, "mean_states_per_eV_per_atom_in_ranges_from_the_fermi_level": {"−1.5 to 0 eV": 0.4, "−0.3 to 0 eV": 0.45, "0 to 0.3 eV": 0.49, "0 to 1.5 eV": 0.54}, "shares_at_the_fermi_level_percent": {"Sr 4d": 43, "Cu 3d": 7, "Zn 3d": 1, "the rest": 50}, "states_at_the_fermi_level_per_eV_per_atom_of_its_element": {"Sr 4d": 0.75, "Cu 3d": 0.08, "Zn 3d": 0.01}}, "ground_state": {"method": "r²SCAN", "program": "our DFT code", "energy_above_hull_meV_per_atom": 71, "magnetic_order": "none"}, "notes_on_the_results": {"notes": ["Within 1.5 eV of the Fermi level the density of states, per eV and atom and averaged over about 0.1 eV, is highest (0.77) at +0.65 eV. It stays above half of that from −0.33 to +1.38 eV. Within 1.5 eV of the Fermi level it is lowest (0.33) at −0.55 eV.", "The rest of the states lies in shells that aren't named, such as most elements' outer s, or in no orbital, as between the atoms. At the Fermi level it is so large that the named shells are a poor description. Most metals' empty p shells aren't projected on, so their neighbours' counts and shares take in part of that weight."]}, "run_times": {"this_property": ["Our DFT code, r²SCAN single point with density of states, 2 runs (7 atoms, 10×10×10 k-mesh, 19×19×19 k-mesh for the density of states): 80 to 86 s each on 16 vCPUs (AMD EPYC).", "Of these, the runs added for the analysis of the shells (methods run: r²SCAN) used 21 vCPU-minutes.", "Of these, the runs added for the analysis of the Fermi level (methods run: r²SCAN) used 23 vCPU-minutes.", "A calculation may also rest on runs that weren't added for it."]}}